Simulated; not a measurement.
{"formula": "Na3AsS3", "space_group": "P2_13", "property": "point defect", "of": {"defect": "S vacancy"}, "method": {"name": "r²SCAN supercell at one k-point, searched from several starting structures in PBEsol, corrected for its size, and set against HSE06's band edges", "program": "VASP 6.6.1, with our DFT code for the band edges and the permittivity, and pydefect 0.10.1 for the correction", "known_error": "Seven anion vacancies' levels were 0.6 eV from measured ones on average; formation energies were 0.5 eV off for Schottky and Frenkel pairs, nearly all in halides, and a like calculation of neutral oxygen vacancies was 0.8 eV off."}, "notes": ["Charges from +2 to 0 were calculated, in a supercell of 56 atoms whose images lie 12.1 Å apart. There, at one mean-value k-point, away from Γ, VASP relaxed five defect structures with PBEsol, and then, with r²SCAN, the best at each charge that the defect held. A relaxation stops, often at its first step in the second functional, once it is predicted to gain under 4 meV more in the first or 8 meV in the second, and that gain is counted. One that runs out of steps may have up to 50 meV left. The size correction (after Kumagai and Oba) uses a static permittivity of 9.9.", "The remaining notes are on the crystal's structure and ground state.", "The gap in r²SCAN is typically 20 to 30% too narrow, by our tests."], "caution": "Some of these results are doubtful; see the notes after them.", "structure": {"cell": {"a": 8.533}, "sites": [["Na", "4a", 0.0814, 0.0814, 0.0814], ["Na", "4a", 0.3115, 0.3115, 0.3115], ["Na", "4a", 0.8183, 0.8183, 0.8183], ["As", "4a", 0.5278, 0.5278, 0.5278], ["S", "12b", 0.0016, 0.2245, 0.3948]], "relaxed_in": "r²SCAN", "starting_structure": "a measured one from the Crystallography Open Database"}, "values": {"host_band_gap_eV": 3.43, "stable_charges": null, "transition_levels": [{"charges": "+2/+1", "above_valence_band_eV": 0.45, "below_conduction_band_eV": 2.98}, {"charges": "+1/0", "above_valence_band_eV": 1.76, "below_conduction_band_eV": 1.67}], "formation_energy_with_fermi_level_at_valence_band_top_eV": {"+2": -0.83, "+1": -0.38, "0": 1.39}, "formation_energy_with_fermi_level_in_mid_gap_eV": 1.34, "growth_for_these_energies": {"favours_the_defect": "most", "chemical_potentials_from_elements_at_0_K_eV": {"S": -0.93}, "in_equilibrium_with": ["elemental As", "solid Na₂S from the Materials Project"]}, "opposite_growth": {"chemical_potentials_from_elements_at_0_K_eV": {"S": -0.28}, "in_equilibrium_with": ["solid Na₃AsS₄ (structure by analogy)"], "adds_to_formation_energy_eV": 0.65}, "unpaired_electrons": {"+2": 0, "+1": 1, "0": 0}, "capture_of_a_carrier": {"charge_before": 0, "captures": "hole", "zero_phonon_line_eV": 1.76, "relaxation_energy_eV": 0.76, "mean_phonon_energy_meV": 31, "huang_rhys_factor": 24.5, "classical_barrier_to_nonradiative_capture_eV": 0.33, "emission_peak_if_radiative_eV": 1.01, "emission_width_at_300_K_eV": 0.49}}, "ground_state": {"method": "r²SCAN", "program": "our DFT code", "energy_above_hull_meV_per_atom": 0, "magnetic_order": "none"}, "notes_on_the_results": {"notes": ["Aligned by the mean electrostatic potential, HSE06's valence-band top lies 0.34 eV below r²SCAN's, and its conduction-band bottom 0.21 eV above r²SCAN's, whose gap is 2.88 eV with the supercell's settings. Unless it is said below, a deep level stays put while those edges move, so its depth changes by that edge's shift.", "At a charge of +2, its nearest As (at first 2.26 Å away) moves about 0.55 Å outwards. At a charge of +1, with one unpaired electron and 61% of the atoms' spin on one As, its nearest As (at first 2.26 Å away) moves about 0.15 Å inwards. At a charge of 0, its nearest As (at first 2.26 Å away) moves about 0.35 Å inwards.", "At a charge of 0 the defect can capture a hole from the valence-band top, which frees 1.76 eV. The atoms then move, by 3.6 amu^½ Å in mass-weighted distance, and give 0.76 eV to phonons, so the emission peaks at 1.01 eV. Of that relaxation, 0.32 eV is the correction for the cell's size, mostly for the ions' polarisation beyond it. The motion and its forces are only those within the cell. By the forces that set off that motion, the phonons' mean energy is 31 meV, and so the Huang–Rhys factor is 25. That makes the band 0.36 eV wide at half its height in the cold, and 0.49 eV at 300 K. The two states' parabolas cross 0.33 eV up, which is the classical barrier to capture without light. Any error in HSE06's gap passes into these energies. Stiff modes rule the phonons' mean energy, so the Huang–Rhys factor is a lower bound. The hole is taken from its band's edge, though by this method it first traps itself in this crystal, by 0.67 eV, which would lower the zero-phonon line by as much. In our tests in GaN, this method's emission peaks were 0.15 to 0.9 eV too low.", "No run was made at a negative charge, since the search stops where PBEsol shows no level of the defect's own for more electrons, so such a state isn't ruled out.", "A separate search, for the crystal's doping limits, found this defect lower, with a formation energy at the valence-band top of 6.94 eV at a charge of −2. So which charges are stable isn't settled, nor is any level or energy that this undercuts. With the Fermi level at the conduction-band bottom, As on S's site and a distant vacancy of As together cost 3.8 eV less, so there this vacancy may turn into such a pair.", "These numbers aren't settled, and are only for information. The charges that came out stable are +2, +1 and 0.", "With the Fermi level less than 0.42 eV above the valence-band top its energy is below zero, so it would form until it had pushed the Fermi level back.", "By this method, the last hole at a charge of +2 is bound hardly more deeply, if at all, than one that traps itself in the perfect crystal, which gains 0.67 eV with its self-interaction avoided. So it may belong or pass to the host, and that charge may not be stable. HSE06 often makes so wide a gap too narrow, by a few tenths of an eV or, in the widest, by over 2 eV, so levels may lie further from one edge or both than is given, and one just inside the true gap may be missed. The edges' error also passes into the formation energies of charged states, and of those with a shallow or localised carrier.", "The remaining notes are on the crystal's structure and ground state.", "Learned potentials relaxed some other structures of this formula and put them higher, and DFT didn't calculate them, so one may still be lower."]}, "run_times": {"this_property": ["Our DFT code, r²SCAN single point (28 atoms, 3×3×3 k-mesh): 9 s on 4 vCPUs (Intel Xeon 6975P-C).", "Our DFT code, HSE06 single point with band energies (28 atoms, 3×3×3 k-mesh, bands at 2 k-points): 3.1 min on 16 vCPUs (Intel Xeon).", "Our DFT code, r²SCAN single point with band energies (28 atoms, 32 k-points, bands at 4 k-points): 14 s on 4 vCPUs (AMD EPYC).", "Our DFT code, r²SCAN DFPT Γ-point phonons, permittivity and Born charges with their ground state (28 atoms, 32 k-points, further k-points of its own for the field's response): 88 s on 16 vCPUs (AMD EPYC).", "pydefect, finite-size charge corrections, 8 runs: 2 s each on 4 vCPUs (AMD EPYC), summing to 16 s.", "Its runs, timed or not, include those on the perfect crystal, and any on an element, but not those behind its hull of competing phases."]}}